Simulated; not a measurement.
{"formula": "Sc2IO6", "space_group": "P4_2/mnm", "property": "plasma frequency and Fermi velocity", "method": {"name": "r²SCAN", "program": "The DFT code and BoltzTraP2 26.3.1", "known_error": "In our tests on 28 metals, its plasma frequencies missed the measured ones by 13% in the median and were mostly too high, most of all in the magnets Fe and FeSn, at 1.7 and 2.6 times the measured."}, "notes": ["BoltzTraP2 interpolated the bands from 105 irreducible k-points. The sums over the Fermi surface are at 300 K, without spin–orbit coupling. The plasma frequency is Drude's, unscreened. All electrons are taken to have one mean free path λ, which isn't calculated. Correlations that make electrons heavier are left out."], "values": {"plasma_frequency_eV": 1.84, "rms_fermi_velocity_1e5_m_per_s": 2.18, "resistivity_times_mean_free_path_1e-16_ohm_m2": 33.3, "lowest_plasma_frequency_eV": 1.32, "highest_plasma_frequency_eV": 2.05, "resistivity_times_mean_free_path_along_best_axis_1e-16_ohm_m2": 27.9, "resistivity_times_mean_free_path_along_worst_axis_1e-16_ohm_m2": 54.3}, "structure": {"cell": {"a": 4.782, "c": 9.585}, "sites": [["Sc", "4e", 0, 0, 0.3336], ["I", "2a", 0, 0, 0], ["O", "4f", 0.2947, 0.2947, 0], ["O", "8j", 0.3096, 0.3096, 0.3417]], "relaxed_in": "r²SCAN", "starting_structure": "a calculated one from the Alexandria database"}, "ground_state": {"method": "r²SCAN", "program": "dft", "energy_above_hull_meV_per_atom": 71, "magnetic_order": "none"}, "notes_on_the_results": {"notes": ["The plasma frequency is 2.05 eV in the ab plane and 1.32 along c, with a root mean square of 1.84. On their own k-mesh, these sums have 0.33 states per eV and atom at the Fermi level.", "The resistivity times λ is 27.9 × 10⁻¹⁶ Ω m² in the ab plane and 54.3 along c, with a harmonic mean of 33.3."]}, "run_times": {"this_property": ["r²SCAN single point with band energies, 3 runs (18 atoms, 192 k-points): from 6 s (bands at 50 k-points) to 14 s (bands at 105 k-points) on 16 vCPUs, summing to 31 s.", "BoltzTraP2, band interpolation and Boltzmann transport, 2 runs (18 atoms, 2 bands): 3 s (50 irreducible k-points) and 3 s (105 irreducible k-points) on 4 vCPUs (AMD EPYC).", "Together these used 8.7 vCPU-minutes."]}}